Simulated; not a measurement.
{"formula": "V6MnRh", "space_group": "Amm2", "property": "magnetocrystalline anisotropy and orbital moments", "method": {"name": "r²SCAN with spin–orbit coupling, in the projected form, by second variation, summed by tetrahedra, without the spins' canting", "program": "dft", "known_error": "On 20 ferromagnetic metals in our tests, given their measured structures and orders, it had the measured easy direction for 16 and the anisotropy constant within a factor of two for 10, but another order can reverse its sign. r²SCAN has no unique form for spins that can tilt. On 60 random magnets with small cells, in the DFT code but with smearing, older PAW data and coarser k-meshes, the spin–orbit part in its multicollinear form, which we trust less, differed from the projected form's by a median of 21%, and had the other sign for 6."}, "notes": ["The anisotropy is for 0 K, and includes the dipolar energy. We haven't tested the orbital moments against measurements.", "An element's sites are numbered as they come in the structure.", "The remaining notes are on the crystal's structure and ground state.", "r²SCAN can give a metal moments that are too large, or that the real one lacks, and can choose the wrong order."], "structure": {"cell": {"a": 4.161, "b": 5.935, "c": 8.363}, "sites": [["V", "2a", 0, 0, 0], ["V", "2b", 0.5, 0, 0.2467], ["V", "4d", 0, 0.2421, 0.2474], ["V", "4e", 0.5, 0.2476, 0.4977], ["Mn", "2a", 0, 0, 0.4954], ["Rh", "2b", 0.5, 0, 0.747]], "relaxed_in": "r²SCAN", "starting_structure": "a calculated one from the Alexandria database"}, "values": {"anisotropy_constant_MJ_per_m3": 0.043, "anisotropy_energy_meV_per_magnetic_atom": 0.028, "easy_axis": "b", "hard_axis": "c", "direction_is_clear_of_the_k_point_error": false, "orbital_moments_μB": {"spins along b": {"V1": -0.004, "V2": -0.005, "V3": -0.01, "V4": -0.012, "Mn": 0.009, "Rh": 0.01}, "spins along a": {"V1": -0.004, "V2": -0.004, "V3": -0.011, "V4": -0.01, "Mn": 0.008, "Rh": 0.009}}}, "ground_state": {"method": "r²SCAN", "program": "dft", "energy_above_hull_meV_per_atom": 49, "magnetic_order": "ferrimagnetic"}, "notes_on_the_results": {"notes": ["Spin–orbit coupling is added to the collinear state by second variation. In r²SCAN the spin moments within atomic spheres are V1 0.48, V2 0.44, V3 −0.49, V4 −0.52, Mn 1.44, Rh 0.11 μB. The magnetic atoms are taken to be those of Mn.", "The easiest direction comes out as b. Spins along a cost 0.0280 meV per magnetic atom more, and along c, the hardest, 0.0438. The barrier between the first two is K = 0.043 MJ/m³, to within about 0.025 from the k-points and how they are summed. K is too near its error, so which direction is easier isn't settled.", "In meV per magnetic atom, the energy along a less that along b is made of +0.0251 from spin–orbit coupling in second variation with smearing, +0.0010 from removing the smearing and +0.0019 from the dipolar fields between the atoms (without a sample's shape). Half the change in each element's spin–orbit energy is V +0.0215, Mn +0.0091, Rh −0.0054. That splits what two elements cause together equally between them, and would add up to the first part if second order were exact.", "Orbital moments are means over a site's atoms, projected on orthogonalised (Löwdin) atomic orbitals, in second variation, and positive where parallel to the atom's spin.", "The dipolar part is summed over the spin density of the run without spin–orbit coupling. It leaves out each atom's field on itself, taking an atom to be all the points that lie nearest to it. With touching spheres as the atoms, it would be +0.0018 meV per magnetic atom, in place of +0.0019.", "In its projected form, r²SCAN sees the spin density only along the direction that is being tested, so a tilt of the spins away from that direction has no exchange field. Symmetry lets the spins cant when they lie along some of these directions. The projected form leaves out the energy of that canting, which can exceed the whole anisotropy, and reverse its sign.", "The finest k-mesh has 4,096 points. The directions' energies are summed on it by tetrahedra, which have no smearing but converge more slowly with the k-mesh. The density, the spin and orbital moments and the elements' shares have a Gaussian smearing of 0.1 eV. The PAW data and the cutoff, of 528 eV, are the defaults of the DFT code."]}, "run_times": {"this_property": ["r²SCAN single point (8 atoms, 512 k-points, spin-polarised): 2.0 min on 4 vCPUs (Intel Xeon).", "NumPy and SciPy, dipolar sum over the spin density: 9 s on 4 vCPUs (Intel Xeon).", "r²SCAN single point with force-theorem magnetic anisotropy, continued from the converged state (8 atoms, 512 k-points, 4,096-point k-mesh for the non-self-consistent bands, spin-polarised): 20 min on 4 vCPUs (Intel Xeon).", "Together these used 87 vCPU-minutes."]}}